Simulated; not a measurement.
{"property": "core-level binding energies and their shifts (XPS)", "surface": "amorphous HfO₂ with 6.7 OH per nm²", "species": "tBuNH2 (tert-butylamine), adsorbed whole. Its N is bonded to 1 Hf of the surface.", "structure_from": "r²SCAN+rVV10 in our DFT code relaxed it, after a search with a learned potential. It's the lowest structure found in which the adsorbate stays whole, and its reactions, which may lead lower, weren't searched for. In that functional it lies at -1.38 eV from the clean slab and the free adsorbate.", "series": ["Core levels after adsorption of ammonia and the primary amines, RNH2, on amorphous HfO₂ with 6.7 OH per nm², changing the group R", "Core levels after adsorption of tBuNH2 on hydroxylated amorphous oxides, changing the oxide"], "slab": "The slab was cut from a glass that the learned potential PET-MAD-S 1.6 quenched from the melt, and that r²SCAN+rVV10 relaxed to zero stress. Its lower part is held, and carries three split water molecules. That potential placed the water, and annealed the slab, and r²SCAN+rVV10 then chose among several forms. Here its cell has 63 O, 28 Hf, 25 H, 4 C and N in all, on 1.19 nm², which makes 0.84 of the added species per nm². This is one patch of 1.2 nm² of one glass, whose sites differ from each other and from other patches'.", "definition": "A binding energy is the energy that takes one electron out of that atom's core shell, with the other electrons relaxed and the nuclei held, as in the main line of an X-ray photoelectron spectrum (XPS). It counts from the clean face's vacuum level, with the substrate's own lines held where they are on the clean face, as spectra are aligned in practice. A measured spectrum counts from the sample's Fermi level, and so lies several eV lower, so it's the distances between the lines here, the substrate's included, that compare with one. A shift is this line less the other, so that a positive one is a higher binding energy. Its initial-state part is the change in the depth of the shell's Kohn–Sham level without a hole, and its final-state part is the rest, which is negative where the hole is better screened. Satellites, multiplets and vibrations are left out.", "method": "Plane-wave PAW DFT in VASP 6.6.1, in r²SCAN, HSE06 and PBEsol, all on that one structure, with a cutoff of 450 eV, real-space projectors, Gaussian smearing of 0.05 eV, the Γ point, and the Coulomb kernel cut off across the vacuum. The PAW files are O, Hf_sv_GW, H, C and N_GW. Each energy is the difference of two self-consistent total energies, with and without the hole (ΔSCF). The hole is spherical and has no spin, and the rest of the core is frozen. The runs have no spin. The electron leaves the slab. Our own classical correction turns the thin slab, with a hole in every cell, into a thick solid with one hole. It treats the hole as a charge in a layered dielectric (after Komsa and Pasquarello, Phys. Rev. Lett. 110, 095505, 2013), whose permittivity is the slab's own answer to a field in r²SCAN. With a hole the bands' fillings are held, with few or no empty bands, so VASP's warnings of too few bands and of their order are expected. The energy is minimised until a step gains under 3 meV, or for at most 16 steps (twice, if those still gain over 30), in PBEsol from the ground state's orbitals, and then in each other functional from the last one's. That aims at the state which grows out of the ground state, though where the hole pulls an empty level down, electrons can drift into it. Charges are Bader's, from critic2, and count the hole's own. They're only a rough guide to a shift, since a hole makes its atom's basin swell, and the border between two atoms of one element moves easily. So a species' gain of Bader electrons overstates what the hole draws from the slab, most of all where its atom is bonded to the surface. A bond here is a distance within about 0.4 Å of the sum of two covalent radii.", "scale": "The calculation gives only differences, so each functional is made to match one measured line of each element, which no shift depends on: N 1s at 405.52 eV in NH3 gas (as given by Jana and Herbert, 2023); C 1s at 290.84 eV in CH4 gas (as given by Wang and Chong, 2025); Hf 4f7/2 at 14.2 eV from the Fermi level in hafnium (as given by the X-Ray Data Booklet), with HSE06 made to match r²SCAN on HfCl4 gas instead; O 1s at 539.9 eV in H2O gas (as given by Ozaki et al., 2016). ", "known_errors": "Our lab check was on OH, water and small molecules on oxides, half of them on TiO₂. r²SCAN missed 14 measured shifts between two lines of one element in one sample by 0.30 eV on average, or 11% of their mean size (HSE06 by 0.31 eV and PBEsol by 0.29 eV), and by 1.1 at most, and had the right sign in 14 of the 14 of 0.2 eV or more. It missed 4 distances between lines of unlike elements by 0.34 eV on average, or 0.16% (HSE06 by 0.26 eV and PBEsol by 0.53 eV), and by 0.5 at most. That met our own marks. It had no case like this one, with such a species on this sort of substrate, so these values' errors may be larger. A transition metal's own line in a compound is less sure: r²SCAN missed 6 measured shifts of Ti, Cr, Fe and Co between gases by 0.45 eV on average, or 18% (HSE06 by 0.30 eV). The scale of Hf is set in a metallic crystal, and carries over to other materials less well. On such scales r²SCAN's binding energies of gases were off from measurements by -0.1 to +0.1 eV for Sn, -1.2 to -0.3 eV for Ti, -1.1 to -0.3 eV for Cr, +0.3 to +0.4 eV for Fe and +0.2 to +0.9 eV for Co (at most 0.3%), and no other element was tested. A distance between such a line and another element's has that error too, and shifts between like compounds should be surer. On the molecules by which we chose the PAW files, r²SCAN's shifts differed on average from those of all-electron PySCF, whose whole core relaxes, by 0.04 eV for N (1%; 8 molecules; 0.02 eV in the final-state part alone), 0.05 eV for C (1%; 10 molecules; 0.03 eV in the final-state part alone), 0.04 eV for Hf (2%; 3 molecules; 0.25 eV in the final-state part alone) and 0.03 eV for O (2%; 8 molecules; 0.05 eV in the final-state part alone). In tests on a few insulators and semiconductors, a line moved by 0.03 eV on average and 0.16 at most with the holes twice as far apart, at the same coverage (21 holes, in PBEsol); by 0.03 eV on average and 0.10 at most with a thicker slab (9 holes, in PBEsol); by 0.01 eV on average and 0.08 at most with a finer k-mesh (15 holes, in PBEsol); by 0.03 eV on average and 0.13 at most with a cutoff of 600 eV and exact projectors (9 holes, in r²SCAN). Between our thin slabs of one compound, the distance of the substrate's own lines from each other varies by up to about 0.4 eV (0.7 in SrTiO₃). No shift of a surface species from a free molecule was checked against measurements, and such a one also has the error of the face's vacuum level. The lines are for this coverage, and include the field of the species in the other cells. In three PBEsol tests outside metals, a quarter of the coverage moved a line by 0.14 to 0.37 eV, or 14 to 27% of the species' change to the vacuum level. A line also depends on its structure: bonds 0.02 Å shorter moved one molecule's Hf 4f by 0.22 eV.", "substrate": {"about": "Its own lines are of a hole on one atom near the clean slab's middle, which is only 6 Å under its outermost atoms, moved by their initial-state shifts to the mean of that element's atoms there.", "binding_energy_eV": {"Hf 4f7/2": {"r²SCAN": 20.53, "HSE06": 20.5, "PBEsol": 20.19}, "O 1s": {"r²SCAN": 534.35, "HSE06": 534.35, "PBEsol": 534.51}}, "standard_deviation_of_those_atoms'_levels_in_r²SCAN_eV": {"Hf": 0.2, "O": 0.3}, "electronic_permittivity_in_the_slab's_middle_in_r²SCAN": 4.4, "change_of_the_vacuum_level_from_the_clean_face's_in_r²SCAN_eV": -0.38}, "lines": [{"line": "N 1s", "atom": "N1", "which_is": "N in tBuNH2, bonded to 2 H and C, and to Hf of the surface", "atoms_like_it_with_itself": 1, "bond_lengths_ang": {"H": [1.02, 1.02], "C": [1.49], "surface Hf": [2.44]}, "height_over_the_clean_face's_outermost_heavy_atom_ang": -1.4, "binding_energy_eV": {"r²SCAN": 404.19, "HSE06": 404.26, "PBEsol": 404.15}, "shifts": [{"from": "free tBuNH2's N bonded to 2 H and C", "eV": {"r²SCAN": -0.33, "HSE06": -0.28, "PBEsol": -0.43}, "initial-state_part_in_r²SCAN_eV": 1.27, "final-state_part_in_r²SCAN_eV": -1.6}], "in_r²SCAN": {"bader_charge_without_and_with_the_hole_e": [-1.21, -1.25], "species'_gain_of_bader_electrons_with_the_hole": 0.16, "correction_for_the_hole's_images_already_included_eV": 2.72}}, {"line": "C 1s", "atom": "C2", "which_is": "C in tBuNH2, bonded to N and 3 C", "atoms_like_it_with_itself": 1, "bond_lengths_ang": {"N": [1.49], "C": [1.52, 1.53, 1.53]}, "height_over_the_clean_face's_outermost_heavy_atom_ang": -0.1, "binding_energy_eV": {"r²SCAN": 291.02, "HSE06": 291.11, "PBEsol": 291.05}, "shifts": [{"from": "free tBuNH2's C bonded to N and 3 C", "eV": {"r²SCAN": -0.46, "HSE06": -0.43, "PBEsol": -0.56}, "initial-state_part_in_r²SCAN_eV": 0.68, "final-state_part_in_r²SCAN_eV": -1.14}], "in_r²SCAN": {"bader_charge_without_and_with_the_hole_e": [0.36, -0.72], "species'_gain_of_bader_electrons_with_the_hole": 0.11, "correction_for_the_hole's_images_already_included_eV": 2.87}}, {"line": "C 1s", "atom": "C3", "which_is": "C in tBuNH2, bonded to 3 H and C", "atoms_like_it_with_itself": 3, "bond_lengths_ang": {"H": [1.09, 1.09, 1.1], "C": [1.52]}, "height_over_the_clean_face's_outermost_heavy_atom_ang": -0.5, "binding_energy_eV": {"r²SCAN": 289.52, "HSE06": 289.56, "PBEsol": 289.46}, "shifts": [{"from": "free tBuNH2's C bonded to 3 H and C", "eV": {"r²SCAN": -0.83, "HSE06": -0.8, "PBEsol": -0.93}, "initial-state_part_in_r²SCAN_eV": 0.39, "final-state_part_in_r²SCAN_eV": -1.22}], "in_r²SCAN": {"bader_charge_without_and_with_the_hole_e": [-0.02, -1.1], "species'_gain_of_bader_electrons_with_the_hole": 0.09, "range_of_the_like_atoms'_initial-state_shifts_from_this_one_eV": [-0.04, 0.26], "correction_for_the_hole's_images_already_included_eV": 2.82}}, {"line": "Hf 4f7/2", "atom": "Hf4", "which_is": "surface Hf bonded to 6 O, and to N of the species", "atoms_like_it_with_itself": 1, "bond_lengths_ang": {"O": [2.02, 2.07, 2.07, 2.12, 2.24, 2.27], "species N": [2.44]}, "height_over_the_clean_face's_outermost_heavy_atom_ang": -3.2, "binding_energy_eV": {"r²SCAN": 20.74, "HSE06": 20.72, "PBEsol": 20.37}, "shifts": [{"from": "the substrate's own line", "eV": {"r²SCAN": 0.21, "HSE06": 0.22, "PBEsol": 0.18}, "initial-state_part_in_r²SCAN_eV": 0.16, "final-state_part_in_r²SCAN_eV": 0.05}], "in_r²SCAN": {"bader_charge_without_and_with_the_hole_e": [2.62, 2.76], "correction_for_the_hole's_images_already_included_eV": 2.44}}], "agreement_of_the_functionals": {"shifts_whose_sign_they_agree_on": 4, "shifts_whose_sign_they_disagree_on": 0, "their_mean_span": "0.11 eV, or 24% of the shifts' mean size"}, "clean_face's_top_atoms'_binding_energies_in_r²SCAN_eV": ["Hf bonded to 6 O, 3.3 Å deep: 20.79", "Hf bonded to 7 O, 3.3 Å deep: 20.74"], "structure": {"about": "In Å, with z along the outward normal. The atoms with lines are numbered, and the rest of the species and the slab's nearest atoms follow.", "cell_ang": [[11.045, 0.0, 0.0], [-0.301, 10.819, 0.0], [0.0, 0.0, 25.0]], "atoms": ["N1 0.00 0.00 0.00", "C2 0.79 -0.30 1.23", "C3 2.27 -0.15 0.89", "Hf4 -0.51 -1.49 -1.86", "C 0.40 0.68 2.33", "C 0.49 -1.73 1.66", "H 0.59 1.71 2.01", "H -0.66 0.58 2.57", "H 0.97 0.50 3.24", "H 2.88 -0.32 1.78", "H 2.57 -0.84 0.11", "H 2.48 0.88 0.55", "H -0.58 -1.87 1.84", "H 1.03 -1.98 2.57", "H 0.79 -2.44 0.88", "H -0.94 0.28 0.29", "H 0.38 0.83 -0.45", "O -1.47 -2.01 -3.56", "O 0.39 0.05 -2.89", "O 1.50 -1.96 -1.73", "O -2.08 -1.86 -0.48", "O -1.93 0.24 -2.02", "O -0.20 -3.71 -2.24", "H 4.31 2.48 0.52", "O -3.39 1.12 0.49", "H -2.20 -2.80 -0.26", "O 4.15 -0.43 -2.04", "O 4.97 1.90 0.13", "O -0.16 3.01 -2.28", "H -5.72 -1.72 0.31", "H -3.55 1.06 1.43", "Hf -3.57 -0.34 -1.07", "O 3.33 3.37 -1.28", "Hf 2.32 -0.60 -3.14", "O 2.51 1.49 -2.88", "Hf 4.44 1.66 -1.96", "Hf -0.78 -3.76 -4.34", "Hf -0.98 1.46 -3.51", "Hf 1.99 -3.89 -2.36", "O -1.54 -4.85 -0.15", "O -5.09 -1.79 -0.41"]}, "run_times": ["the ground state of a slab in VASP, in PBEsol and then r²SCAN and then HSE06, with its answer to a field (121 atoms): 1,886 s on 16 vCPUs (AMD EPYC).", "a core hole of a slab in VASP, in PBEsol and then r²SCAN and then HSE06, 4 runs (121 atoms): 1,128 to 2,109 s each on 16 vCPUs (AMD EPYC, Intel Xeon)."]}